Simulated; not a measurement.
{"formula": "Ca2AuGa3Al4", "space_group": "P-4m2", "property": "Mössbauer parameters", "of": {"nucleus": "197Au"}, "method": {"name": "r²SCAN", "program": "dft", "known_error": "Those of linear gold(I) were 11 to 38% too small, and those of square-planar gold(III) up to 1.9 mm/s off, most of all where the measured one is near zero."}, "notes": ["Spin–orbit coupling is left out, which can move the gradients at and beside Au. In our tests it moved some heavy elements' by next to nothing, and Bi's in Bi₂Se₃ by over half.", "The line was fitted to shifts from −1.47 to +2.45 mm/s, so one outside that range may be further off."], "values": {"sites": {"Au": {"isomer_shift_mm_per_s": null, "quadrupole_splitting_mm_per_s": -1.98, "Vzz_1e21_V_per_m2": -18.6, "asymmetry": 0, "Vzz_axis": "along c"}}}, "structure": {"cell": {"a": 4.245, "c": 11.009}, "sites": [["Ca", "2g", 0, 0.5, 0.2444], ["Au", "1a", 0, 0, 0], ["Ga", "1b", 0.5, 0.5, 0], ["Ga", "2g", 0, 0.5, 0.6399], ["Al", "1c", 0.5, 0.5, 0.5], ["Al", "1d", 0, 0, 0.5], ["Al", "2g", 0, 0.5, 0.8672]], "relaxed_in": "r²SCAN", "starting_structure": "a calculated one from the Alexandria database"}, "ground_state": {"method": "r²SCAN", "program": "dft", "energy_above_hull_meV_per_atom": 56, "magnetic_order": "none"}, "notes_on_the_results": {"notes": ["The parameters are for atoms at rest. Velocities are for the γ ray of 77.3 keV. The splitting has the sign of eQVzz, for the ground level's tabulated quadrupole moment Q of +547 mb (Stone, IAEA, INDC(NDS)-0833, 2021).", "At Au the isomer shift comes out as +4.03 mm/s.", "By Löwdin's projections in the DFT code, Au's d orbitals hold 9.57 electrons, and dxy + dx²−y² − (dxz + dyz)/2 − dz² is +0.01, with z along the axis of Vzz. These counts move charge from anions to cations, so they compare only between sites with like neighbours, and to about 0.03 electron. A positive imbalance makes Vzz more positive, but uneven p orbitals, which aren't counted, often outweigh it.", "The isomer shift is against a source in Pt, from the density at the nucleus by a straight line that is fitted to the measured shifts of 12 sites. It misses those by nearly a fifth of their range, so the shift isn't given as a value."]}, "run_times": {"this_property": ["r²SCAN single point with electric field gradients (10 atoms, 1,960 k-points): 2.8 min on 4 vCPUs (Intel Xeon).", "r²SCAN single point with electric field gradients on a coarser k-mesh as a check (10 atoms, 968 k-points): 94 s on 4 vCPUs (Intel Xeon).", "r²SCAN single point (10 atoms, 432 k-points): 27 s on 4 vCPUs (AMD EPYC).", "Together these used 19 vCPU-minutes."]}}